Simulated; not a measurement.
{"formula": "VPt4", "space_group": "I4/m", "property": "a calculation that gave no result", "of": {"calculation": "magnetocrystalline anisotropy", "settings": {"functional": "r2SCAN", "self-consistent": false}}, "method": {"name": "magnetocrystalline anisotropy, for the crystal as relaxed in r²SCAN", "program": "dft"}, "notes": ["The remaining notes are on the crystal's structure and ground state.", "r²SCAN can give a metal moments that are too large, or that the real one lacks, and can choose the wrong order."], "caution": "The crystal's structure or ground state is in some doubt; see the notes after the results.", "structure": {"cell": {"a": 6.188, "c": 3.874}, "sites": [["V", "2a", 0, 0, 0], ["Pt", "8h", 0.2047, 0.3978, 0]], "relaxed_in": "r²SCAN", "starting_structure": "a calculated one from the Alexandria database"}, "ground_state": {"method": "r²SCAN", "program": "dft", "energy_above_hull_meV_per_atom": 51, "magnetic_order": "antiferromagnetic"}, "notes_on_the_results": {"notes": ["The anisotropy is not settled, since the finest k-mesh gives K = −0.15 MJ/m³, but only to within about 0.87. Spin–orbit coupling is added to the collinear state by second variation. In r²SCAN the spin moments within atomic spheres are V ±1.07 μB. The finest k-mesh has 6,750 points, with 90 empty bands and a smearing of 0.1 eV.", "The remaining notes are on the crystal's structure and ground state.", "A further run with spin–orbit coupling ended with markedly other moments than the ground state's, which may or may not be the coupling's doing."]}, "run_times": {"this_calculation": ["r²SCAN single point with force-theorem magnetic anisotropy, stopped by an error, 3 runs (10 atoms, 250 k-points, spin-polarised): from 31 s to 3.3 min (6,750-point k-mesh for the non-self-consistent bands) on 16 vCPUs (AMD EPYC), summing to 5.0 min.", "r²SCAN single point with force-theorem magnetic anisotropy, 2 runs (10 atoms, 250 k-points, spin-polarised): 44 s and 82 s (2,000-point k-mesh for the non-self-consistent bands) on 16 vCPUs (AMD EPYC).", "r²SCAN single point with force-theorem magnetic anisotropy (10 atoms, 250 k-points, 6,750-point k-mesh for the non-self-consistent bands, spin-polarised): 2.2 min on 32 vCPUs (Intel Xeon).", "pymatgen, Ewald sums of magnetic dipoles: 2 s on 4 vCPUs (Intel Xeon).", "Together these used 3.1 vCPU-hours."]}}